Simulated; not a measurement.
{"formula": "Sr5Mg4", "space_group": "C2/m", "property": "Bader charges", "method": {"name": "r²SCAN, with Bader's analysis of the density", "program": "our DFT code", "known_error": "In our tests on over 100 crystals, our DFT code's and VASP's mean charges of an element differed by 0.01 e in the median, and by about 0.3 e at most, in perchlorates, where our DFT code's match a calculation with all the electrons."}, "notes": ["Sites are numbered by element in the order of the structure's list, and are given only where an element's atoms differ by 0.05 e or more.", "A Bader charge is not an oxidation state: in a salt it's usually smaller, and in an alloy it also counts how the atoms share the space.", "Our own script averages the atoms' charges, and gives any maximum of the density on a bond between two like atoms of a non-metal or metalloid to those atoms.", "Electrons between the atoms, as in an electride, count as an atom's unless the density has a maximum there."], "structure": {"cell": {"a": 12.527, "b": 5.409, "c": 11.989, "beta": 111.93}, "sites": [["Sr", "2a", 0, 0, 0], ["Sr", "4i", 0.1028, 0, 0.3929], ["Sr", "4i", 0.2527, 0, 0.8223], ["Mg", "4i", 0.3923, 0, 0.3874], ["Mg", "4i", 0.4378, 0, 0.1574]], "relaxed_in": "r²SCAN", "starting_structure": "a calculated one from the Alexandria database"}, "values": {"mean_charges_e": {"Sr": 1.13, "Mg": -1.41}, "charges_of_unlike_sites_e": {"Sr1": 0.99, "Sr2": 1.18, "Sr3": 1.14, "Mg1": -1.27, "Mg2": -1.54}, "mean_basin_volumes_Å3": {"Sr": 29.2, "Mg": 57.7}}, "ground_state": {"method": "r²SCAN", "program": "our DFT code", "energy_above_hull_meV_per_atom": 89, "magnetic_order": "none"}, "run_times": {"this_property": ["Our DFT code, r²SCAN single point with Bader charges (9 atoms, 240 k-points): 11 s on 16 vCPUs (AMD EPYC)."]}}